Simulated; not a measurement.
{"film": "amorphous In–Ga–Zn oxide (In:Ga:Zn = 5:1:3)", "defect": "one added H", "method": "Plane-wave PAW DFT in VASP 6.6.1, with the potentials In_d, Ga_d_GW, Zn, O and H, at 450 eV, in a periodic amorphous cell of about 72 metal atoms, made self-consistent at the one k-point (¼, ¼, ¼). Each run begins with a rough one in PBEsol, which in a charged cell gives a BRMIX warning, as it starts from neutral atoms. Every run is a single point at a structure that r²SCAN relaxed in our DFT code, in a cell that a learned potential had quenched. A defect's structure is a minimum from a search about one site. It needn't be the lowest there, nor its charge the stable one. The cell has one defect for about 100 O, and a uniform background cancels any charge. Its O are matched to the perfect film's by the least movement, which also names any vacant site, and a distance from the defect is from the nearest of that site and its H. r²SCAN and LAK are meta-GGAs, and HSE06 is a screened hybrid. A shift is a core electron's binding energy, as XPS sees it, less its element's mean in the perfect cell. An initial-state shift has no hole, and is that of the depth of r²SCAN's 1s level, for the metals too. A shift with the hole comes from the cost in total energy of taking an electron from one atom's O 1s, In 3d, Ga 2p or Zn 2p shell and out of the cell, while the valence electrons relax, without spin, and the atoms and the other core electrons are held. That cost less the 1s level's depth is set against its mean over eight O, or two atoms of that metal, drawn at random from the perfect cell, and the difference is added to the initial-state shift. A defect's cell is aligned with the perfect one on the levels of the half of the atoms that lie furthest from the defect. The atoms described are any hydroxyl's O, the nearest metal to any H on metal and, where electrons are trapped, the nearby metal or pair of metals whose spheres gain most s electrons in r²SCAN. Beside an H, those must also match the metals that hold the electrons in our DFT code. If that leaves no O or no metal, the most changed one is added, which is that within 4 Å whose 1s level the defect moves most, up or down. In, Ga and Zn count as bonded to O within 2.65, 2.35 and 2.5 Å, and to H within 2.45, 2.2 and 2.25, and H to O within 1.3.", "film's_making": "The film is modelled by 6 cubic, periodic and stoichiometric cells of 168 atoms, with no surface and no hydrogen of their own. A learned potential cooled each from a melt, at 10 K/ps from 1,900 to 700 K, at no pressure. 2 more of this film's cells were dropped for beginning to crystallise. r²SCAN relaxed the cells to zero pressure, though a cube keeps a shear stress of about 1 GPa, and aged them: it put a vacancy (neutral, and +2) or a proton at each O, or a hydride beside each metal atom, relaxed, undid that and relaxed again, and kept any form that was over 0.04 eV lower with no O–O or metal–metal bond. A wider search can still find lower ones. A sputtered or ALD film isn't made so, and its structure may differ.", "known_errors": "An initial-state shift can have the wrong sign beside a defect: in our first 450 or so defects, r²SCAN's hole added 0.4 to 1.0 eV at a hydroxyl, and took 0.3 to 1.0 eV from a metal with trapped electrons, 0.2 ± 0.1 from a hydride's metal and 0.1 ± 0.2 from an O beside a vacancy. Beside a charged defect that was alone, with no free carriers, the shifts would be roughly 0.2 eV higher for each positive charge and lower for each negative one, which can be 100% of them, and that isn't added. The few drawn atoms leave the zero of the shifts with a hole unsure by about 0.04 eV, or 8% of a shift of 0.5 eV. In five defects' cells, a cutoff of 600 eV or four k-points moved r²SCAN's shifts by at most 0.01 eV, or 2% of their mean size. Between gases, such shifts were within about 5% of those of PySCF with all electrons, though each metal had only two or three gases. No larger cell was tried, and no second code has repeated a film.", "lab_check": "Against hydroxyls' measured O 1s shifts in eight crystalline hydroxides and oxyhydroxides, r²SCAN's were 14% (0.16 eV) off on average, mostly too small, which passes our bar of 25%. LAK's and HSE06's were 12% off. In amorphous InGaZnO₄, ZnGa₂O₄ and ZnAl₂O₄, seven separations of O 1s from a metal's line, less the same in that metal's own oxide, were 92% (0.23 eV) off in r²SCAN, which misses that bar, though the sources themselves scatter by 0.1 to 0.3 eV. The shifts of metal–metal bonds in GaSe and InSe had the right sign and were 33% too small, but are too few for a test. No shift at a vacancy or a hydride was checked.", "series": "XPS shifts: added H atoms in amorphous In–Ga–Zn oxide (In:Ga:Zn = 5:1:3)", "cell": {"name": "cell 1, site 118", "atoms_with_no_defect": "In40 Ga8 Zn24 O96", "side_Å": 12.89, "film's_density_g/cm³": 6.31}, "charge": "−1", "hydrogen_is": "H on metal", "atoms_within_4_Å_of_the_defect_or_described_below,_by_their_numbers_in_this_cell,_xyz_in_Å": "H 168: 0.00 0.00 0.00; In 21: -0.48 1.48 0.87; In 34: 1.25 -1.15 -1.15; Zn 67: -1.79 -1.44 0.42; O 93: -0.78 -1.97 -1.11; O 92: 2.11 -0.93 0.90; O 109: -2.13 0.11 1.47; O 139: 0.33 0.17 -2.61; O 98: 1.68 2.09 -0.29; O 118: -0.98 2.54 -1.02; O 116: 0.13 1.01 2.90; In 35: 0.82 2.19 -2.22; In 14: -1.56 -0.90 -2.78; Zn 54: -1.01 -0.67 3.13; In 38: 3.26 0.81 0.16; O 159: -1.20 -2.41 2.08; O 132: 3.16 -0.34 -1.74; O 100: -3.15 0.18 -1.80; In 8: 2.06 0.19 3.02; O 145: 0.09 3.47 1.48; Zn 59: -2.43 2.11 -2.11; O 161: -2.53 2.79 1.25", "about_this_form": ["This form came from a search for H on metal, which usually isn't the lowest at this charge: in r²SCAN a hydroxyl beside a metal–metal bond is often lower.", "The film doesn't go back once this defect is undone, so its changes include a lasting rearrangement."], "atoms": [{"line": "O 1s of atom 161", "is": "the most changed O within 4 Å", "neighbours_(and_how_many_O_each_metal_has)": "In at 2.06 Å (6 O), In at 2.08 Å (5 O), In at 2.09 Å (5 O), In at 2.46 Å (6 O)", "from_the_defect_Å": 3.97, "in_the_perfect_film": "In at 2.02 Å (6 O), In at 2.05 Å (5 O), In at 2.08 Å (6 O)", "moved_from_there_Å": 0.25, "initial-state_shift_in_r²SCAN_eV": -0.33, "of_which_the_change_from_the_perfect_film_eV": 0.57, "shift_with_the_hole_eV": {"r²SCAN": -0.21, "LAK": -0.22, "HSE06": -0.19}}, {"line": "In 3d of atom 21", "is": "the nearest metal to an H on metal", "neighbours": "O at 2.16, 2.18, 2.22, 2.23, 2.46 and 2.53 Å; H at 1.78 Å; nearest metal Zn at 2.97 Å", "from_the_defect_Å": 1.78, "in_the_perfect_film": "O at 2.13, 2.18, 2.20, 2.21, 2.24 and 2.34 Å; nearest metal Zn at 3.05 Å", "moved_from_there_Å": 0.41, "initial-state_shift_in_r²SCAN_eV": -0.2, "of_which_the_change_from_the_perfect_film_eV": -0.19, "shift_with_the_hole_eV": {"r²SCAN": -0.38, "LAK": -0.37, "HSE06": -0.42}}], "other_atoms_within_4_Å": {"columns": "the atom (and its neighbours), its distance from the defect in Å, its initial-state shift in r²SCAN, and the change in that from the perfect film, in eV", "rows": ["In 34 (5 O and 1 H, was 5 O) 2.06 0.29 0.09", "Zn 67 (4 O) 2.33 -0.23 0.15", "O 93 (In2Zn2) 2.39 0.06 -0.06", "O 92 (In4) 2.47 -0.22 -0.29", "O 109 (In2Zn2) 2.59 -0.48 -0.25", "O 139 (In3) 2.64 -0.41 -0.02", "O 98 (In4) 2.70 -0.37 -0.16", "O 118 (In3Zn) 2.91 0.17 0.06", "O 116 (In2Zn2) 3.08 -0.15 0.06", "In 35 (6 O) 3.23 0.24 0.03", "In 14 (6 O, was 5 O) 3.31 0.03 -0.02", "Zn 54 (5 O) 3.35 -0.23 -0.11", "In 38 (6 O) 3.36 -0.20 -0.06", "O 159 (InZn3) 3.40 -0.10 -0.08", "O 132 (In3Zn) 3.62 0.04 -0.04", "O 100 (In2Zn2) 3.63 0.20 0.01", "In 8 (6 O) 3.66 -0.16 0.03", "O 145 (In3Zn) 3.78 -0.46 0.05", "Zn 59 (4 O) 3.85 0.58 -0.01"]}, "initial-state_shifts_in_r²SCAN_of_the_cell's_96_O": {"mean_change_from_the_perfect_film_of_the_12_within_4_Å_eV": -0.01, "greatest_eV": {"here": 1.19, "at_the_same_sites_in_the_perfect_film": 1.18}, "number_over_+0.8_eV": {"here": 2, "at_the_same_sites_in_the_perfect_film": 2}}, "rough_addition_to_the_shifts_beside_the_defect_if_it_were_alone,_with_no_background_or_free_carriers,_as_a_point_charge_in_the_film's_calculated_static_permittivity_eV": -0.18, "mean_seconds_for_one_hole_on_16_vCPUs,_with_the_last_two_starting_from_r²SCAN's_orbitals": {"the start in PBEsol": 200, "r²SCAN": 376, "LAK": 417, "HSE06": 2174}, "run_times": ["r²SCAN ground state, with core levels and field gradients, in VASP, 2 runs (168 to 169 atoms): 525 to 720 s each on 16 vCPUs (Intel Xeon).", "single points with a core hole in r²SCAN, then LAK, then HSE06, in VASP, 2 runs (169 atoms): 2,792 to 3,545 s each on 16 vCPUs (AMD EPYC).", "LAK ground state, with core levels and field gradients, in VASP (169 atoms): 1,006 s on 16 vCPUs (AMD EPYC).", "HSE06 ground state, with core levels and field gradients, in VASP (169 atoms): 3,526 s on 16 vCPUs (AMD EPYC)."]}